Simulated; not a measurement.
{"formula": "BaPt2Au4", "space_group": "I4/mmm", "property": "orbital make-up of the electronic states", "method": {"name": "r²SCAN, with Löwdin's projections of the states", "program": "our DFT code", "known_error": "In our tests on 61 crystals, our DFT code and VASP agreed within 0.05 eV on a centre and 1 point on a share nine times in ten, but another choice of orbitals often changes a share by 10 to 60% of itself, and typically moves a centre by 0.1 eV, or by 0.3 for an early metal's d and 0.7 for a metal's p."}, "notes": ["Our DFT code projects the states on free atoms' orbitals, made orthogonal by Löwdin's method, and our own script averages over energy, so counts and shares are approximate.", "A shell's centre is the mean energy of the middle 80% of its filled states, over all its element's atoms, and its marks are the means around their 10% and 90% points. Its count includes its share of the bonds, so a formally empty shell has one too.", "Energies are from the Fermi level, and states are counted down to −12 eV, or −17 for Ba 5p. A shell may have gaps between its marks, so its centre is a mean and needn't be a level. Weight in a distant band can pull a mark far out, and the centre too.", "Densities of states are of both spins, and are converged to about 5%, except beside narrow peaks and in dips. Those at the Fermi level are averaged over about 0.1 eV, so beside a steep edge they take in its tail.", "The rest of the states lies in shells that aren't named, such as most elements' outer s, or in no orbital, as between the atoms. Most metals' empty p shells aren't projected on, so their neighbours' counts and shares take in part of that weight.", "The empty d shell of Ba is projected on for the shares, and not for the counts.", "The d shell of Ba is wide enough to take in part of the neighbours' states, so its weight at the Fermi level can be too high.", "These states are calculated without spin–orbit coupling, which would split Au 5d, Ba 5p and Pt 5d."], "values": {"filled_shells": {"Ba 5p": {"electrons_per_atom": 6.0, "centre_eV": -13.08, "lower_mark_eV": -13.2, "upper_mark_eV": -11.1}, "Pt 5d": {"electrons_per_atom": 9.2, "centre_eV": -2.33, "lower_mark_eV": -5.0, "upper_mark_eV": -0.6}, "Au 5d": {"electrons_per_atom": 9.7, "centre_eV": -4.17, "lower_mark_eV": -5.6, "upper_mark_eV": -2.1}}, "states_at_the_fermi_level_per_eV_per_atom": 0.4, "mean_states_per_eV_per_atom_in_ranges_from_the_fermi_level": {"−1.5 to 0 eV": 0.85, "−0.3 to 0 eV": 0.56, "0 to 0.3 eV": 0.24, "0 to 1.5 eV": 0.3}, "shares_at_the_fermi_level_percent": {"Pt 5d": 47, "Au 5d": 16, "Ba 5d": 9, "the rest": 27}, "states_at_the_fermi_level_per_eV_per_atom_of_its_element": {"Ba 5d": 0.26, "Pt 5d": 0.66, "Au 5d": 0.11}}, "structure": {"cell": {"a": 7.08, "c": 5.536}, "sites": [["Ba", "2a", 0, 0, 0], ["Pt", "4d", 0, 0.5, 0.25], ["Au", "8h", 0.3035, 0.3035, 0]], "relaxed_in": "r²SCAN", "starting_structure": "a calculated one from the Alexandria database"}, "ground_state": {"method": "r²SCAN", "program": "our DFT code", "energy_above_hull_meV_per_atom": 102, "magnetic_order": "none"}, "notes_on_the_results": {"notes": ["Within 1.5 eV of the Fermi level the density of states, per eV and atom and averaged over about 0.1 eV, is highest (1.13) at −1.40 eV. Within 1.5 eV of the Fermi level it is lowest (0.15) at +0.35 eV."]}, "run_times": {"this_property": ["Our DFT code, r²SCAN single point with density of states, 2 runs (7 atoms, 8×8×8 k-mesh, 15×15×15 k-mesh for the density of states): 23 to 24 s each on 16 vCPUs (Intel Xeon).", "Of these, the runs added for the analysis of the shells (methods run: r²SCAN) used 6.4 vCPU-minutes.", "Of these, the runs added for the analysis of the Fermi level (methods run: r²SCAN) used 6.1 vCPU-minutes.", "A calculation may also rest on runs that weren't added for it."]}}